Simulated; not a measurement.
{"formula": "V3Cr2Ga", "space_group": "P4/mmm", "property": "surface energy and work function", "of": {"face": "(1 0 1)", "termination": "0.5 Cr (out of VCr), with VCr0.5 (out of VCr) at 0.99 Å and VGa at 1.92 Å beneath it as cut"}, "method": {"name": "r²SCAN on a slab", "program": "dft", "known_error": "In our r²SCAN tests on four faces of Fe and Ni, work functions were 0.25 to 1.0 eV too low, and Fe's mean surface energy matched measurement; other magnets' are untested."}, "notes": ["The slab was started in the crystal's magnetic order, and no other was tried at the face.", "The surface stress is rough: in our test on one face of a metal, it went from 0.8 to 1.9 N/m with the mesh and the thickness.", "The moments are sizes, for each element's outermost atoms, however deep those lie. Each is within a sphere whose radius is about 0.4 of its atom's shortest bond, so a change in that bond at the face changes the value by that alone.", "The cut isn't flat, but goes round some atoms.", "The cut breaks 28.7 V–Cr (2.52 to 2.60 Å), 14.4 V–Ga (2.65 Å), 14.4 V–V (3.04 to 3.09 Å), 7.2 Cr–Cr (3.04 Å), 3.6 Cr–Ga (2.87 Å) and 3.6 Ga–Ga (3.04 Å) bonds per nm², for the two new faces together.", "The slab is bare and stoichiometric. A learned potential (PET-OMat) chose its cut and starting positions, from which r²SCAN relaxed it. A reconstruction may have been missed, and no other thickness was tried.", "The remaining notes are on the crystal's structure and ground state.", "r²SCAN puts the magnetic metals Cr, Fe and Co too low in energy beside many of their compounds, so one that has been made can seem unstable, most of all where that element is among its competing phases.", "r²SCAN can give a metal moments that are too large, or that the real one lacks, and can choose the wrong order."], "structure": {"cell": {"a": 3.037, "c": 8.658}, "sites": [["V", "1a", 0, 0, 0], ["V", "2g", 0, 0, 0.3213], ["Cr", "2h", 0.5, 0.5, 0.169], ["Ga", "1d", 0.5, 0.5, 0.5]], "relaxed_in": "r²SCAN", "starting_structure": "a calculated one from the Alexandria database", "slab": {"atoms": 48, "thickness_A": 11.5, "surface_cell": {"a": 3.04, "b": 18.35, "gamma": 90.0}}}, "values": {"surface_energy_J_per_m2": 2.42, "work_function_eV": 3.76, "tensile_surface_stress_averaged_over_directions_N_per_m": 1.1, "outer_atoms_move_out_from_slab_middle_A": {"Cr": -0.12}, "moment_within_spheres_of_topmost_atoms_μB": {"Cr": 3.08, "V": 2.09}, "their_moment_within_spheres_in_the_crystal_μB": {"Cr": 1.57, "V": 1.42}}, "ground_state": {"method": "r²SCAN", "program": "dft", "energy_above_hull_meV_per_atom": 87, "magnetic_order": "antiferromagnetic"}, "notes_on_the_results": {"notes": ["Another cut of this face gives 2.42 J/m²."]}, "run_times": {"this_property": ["The learned potential PET-OMat, first guess at the structure, which DFT may not use (12 atoms): 8 s on 4 vCPUs (AMD EPYC).", "The learned potential PET-OMat, screening and relaxations of candidate slabs, 3 runs (at most 96 atoms): from 42 s (1 face) to 2.8 min (12 faces) on 16 vCPUs, summing to 4.7 min.", "r²SCAN relaxation in a fixed cell, 5 runs (spin-polarised, cell with vacuum): from 35 s (12 atoms, 144 k-points, 5 steps) to 7.4 min (48 atoms, 36 k-points, 8 steps) on 16 vCPUs, summing to 16 min.", "r²SCAN single point, 8 runs (spin-polarised): from 30 s (12 atoms, 324 k-points, cell with vacuum) to 9.4 min (48 atoms, 54 k-points, cell with vacuum) on 16 vCPUs, summing to 20 min.", "Together these used 11 vCPU-hours.", "These runs were for 5 cuts of its faces together."]}}